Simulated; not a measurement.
{"kind": "the pinning of a ferroelectric domain wall by a point defect", "material": "AlN", "phase": "wurtzite (P6₃mc), whose non-polar parent has flat hexagonal layers. That phase is assumed, and needn't be the stable one, nor switch in practice", "condition": "on its own relaxed lattice", "wall": "180° wall on (21-30), an IDB* with a kink every 2½ cells, whose step moves those kinks", "defect": "B in place of Al paired with Sc in place of Al, neutral", "site": "at (0.333, 0.667, 0) and (−0.667, −0.333, 0) of the non-polar parent's cell", "method": "Plane-wave PAW DFT at 0 K, with no applied field and no zero-point energy, in our DFT code, whose builds are named with the runs below. The main method is r²SCAN+rVV10, on whose forces the structures were relaxed. The periodic cell has 216 sites and two walls, and is 27 Å long. Its vectors are held at the clean cell's, midway through a step. The defect repeats every 8.2 Å along the wall, one to 82 Å², and every energy is for that area. One wall was put at 8 places, 1.0 Å apart. At each, the defect began on its own site, wherever the switching had carried that, and its diffusion wasn't searched. Deep in a domain the defect lies 8.3 Å or more from either wall. Each time DFT relaxed it, the learned potential PET-MAD then relaxed 11 shaken copies, and DFT tried the lowest other forms that it found, and those from the wall's other places, if any. A wall's stated distance leaves out any slide or lean of under a fifth of a step. At its lowest place, the host's moves and any empty site count from a clean cell whose wall lies only about there, which can shift them by 0.1 Å or more. A climbing elastic band joins each place to the next. It began on the clean wall's path, and on another too where PET-MAD found a lower one from other orders of the moving rows. The values in r²SCAN, PBEsol, LDA and HSE06 are single points on the main method's structures, stretched to each one's own lattice, which tend to agree better than separate relaxations would. Our DFT code's energies are on a shifted 2×2×1 k-mesh, at a cutoff of 540 eV (510 in HSE06). Its search for lower electronic states was on for each of those points, which were closed shells, without spin.", "numerical_checks": "For 55 cases in AlN, GaN and ZnO, a cell of 1.5 or 2 times the area, with longer columns, changed 54 bindings by 0.012 eV on average (7% of their mean size, and 0.15 eV at most, though some under 0.04 eV rose by half or more), and one by 0.22 eV, or 46% (GaN's N vacancy with a charge of +3, which took another form in the wider cell). But the barrier through the defect, less the clean wall's, fell in 46 of the 47 that have one, on average by about 100% of its mean size, and in nine enough to change its sign. For three defects in PbTiO₃, at 2.25 times the area, those two changes were 27% and 87%. For six at HfO₂'s Pbca wall, at twice the area, they were 7% and 104%, and for a charged vacancy the second changed sign. At another of HfO₂'s (010) walls three bindings fell by 8 to 38%, most for a charged vacancy that had held the wall partway through a step. So barriers, and such bindings, hold only for the cell that is named. Other walls of fluorites, and the niobates, hadn't been compared so. In 16 cases VASP's bindings on the same structures differed by 4% on average. Three times as many shaken copies changed none of 15 defects in AlN, HfO₂ and PbTiO₃ by over 1 meV, but shakes can miss a lower form altogether. Only fluorites can have had such starts, and the method says if they did. ", "series": ["The 180° wall on (21-30), an IDB* with a kink every 2½ cells, whose step moves those kinks, in AlN, on its own relaxed lattice, with a defect at (0.333, 0.667, 0) and (−0.667, −0.333, 0) of the non-polar parent's cell, in a supercell of 216 sites, changing the defect"], "lab_check": "No measured barrier or binding energy was found, nor any directly measured wall energy, so those are unchecked. The main method met five of six marks on walls' structure and gap, which were set beforehand. At GaN's (10-10) wall one domain's Ga layers lie 7.5 pm along c from the other's N layers, against a measured 8 ± 1 (7% less), and the wall expands by 4.7 pm, against 0 ± 4, which is the miss (1.7% of the planes' spacing; Labat et al., doi:10.1021/acsnano.5b03857). That plane is lower than (11-20), as is seen. The gap there is unchanged within 0.4%, where luminescence suggests a fall of 0.55% (arXiv:1607.04036). That met its mark only barely, so small changes of a gap shouldn't be trusted. In GaN with 31% Sc, the steps between facing columns are 2% larger for the metals, and 15% smaller for N, than those imaged in a film that its authors modelled at that share (arXiv:2312.08645).", "frame": "The wall lies in the xy plane, with the domain A above it and B below, and a step moves it upwards, so that B grows. From the non-polar parent, A's cations are shifted against its anions towards +x, and B's towards −x, and at a 90° wall both towards +z as well. A row is a line of atoms along x.", "meanings": "The binding energy is how far the lowest of the wall's places lies below the defect deep in the domain that it prefers. It's about zero or negative for a defect that repels the wall. The highest climb is the largest rise from any place to a later one as the wall passes, where steps beyond those calculated are taken to have the clean barrier.", "binding_energy_eV": {"r²SCAN+rVV10": 0.261, "r²SCAN": 0.267, "PBEsol": 0.24, "LDA": 0.239, "HSE06": 0.266}, "energy_deep_in_B_less_that_deep_in_A_eV": {"r²SCAN+rVV10": 0.0, "r²SCAN": 0.0, "PBEsol": 0.0, "LDA": 0.0, "HSE06": 0.0}, "clean_wall's_barrier_eV": {"r²SCAN+rVV10": 1.025, "r²SCAN": 1.027, "PBEsol": 0.94, "LDA": 0.976, "HSE06": 1.011}, "highest_climb_to_pass_the_defect_upwards_and_downwards_eV": {"r²SCAN+rVV10": [1.286, 1.286], "r²SCAN": [1.294, 1.294], "PBEsol": [1.18, 1.18], "LDA": [1.216, 1.216], "HSE06": [1.277, 1.277]}, "agreement": "The methods agree on the sign of the defect's binding energy to the wall, and span 10% of the largest value. The methods agree on the sign of the highest climb to pass the defect, in the harder direction, less the clean wall's barrier, and span 10% of the largest value.", "as_the_wall_passes": {"states": ["defect deep in A", "wall 3.9 Å below the pair's middle", "top of band 1", "wall 2.9 Å below the pair's middle", "top of band 2", "wall 1.9 Å below the pair's middle", "top of band 3", "wall 0.8 Å below the pair's middle", "top of band 4", "wall 0.2 Å above the pair's middle", "top of band 5", "wall 1.2 Å above the pair's middle", "top of band 6", "wall 2.2 Å above the pair's middle", "top of band 7", "wall 3.2 Å above the pair's middle", "defect deep in B"], "energies_eV": {"r²SCAN+rVV10": [0.0, 0.028, 0.994, -0.111, 0.906, -0.062, 0.608, -0.196, 0.762, -0.209, 0.79, -0.242, 0.275, -0.261, 0.776, -0.114, 0.0], "r²SCAN": [0.0, 0.027, 1.001, -0.103, 0.917, -0.054, 0.627, -0.186, 0.76, -0.215, 0.786, -0.248, 0.263, -0.267, 0.774, -0.112, 0.0], "PBEsol": [0.0, 0.019, 0.893, -0.118, 0.808, -0.084, 0.52, -0.213, 0.682, -0.202, 0.714, -0.233, 0.328, -0.24, 0.705, -0.123, 0.0], "LDA": [0.0, 0.021, 0.925, -0.125, 0.837, -0.089, 0.534, -0.222, 0.722, -0.198, 0.752, -0.23, 0.366, -0.239, 0.739, -0.125, 0.0], "HSE06": [0.0, 0.023, 0.977, -0.112, 0.89, -0.067, 0.597, -0.2, 0.735, -0.219, 0.767, -0.253, 0.297, -0.266, 0.759, -0.121, 0.0]}}, "in_r²SCAN+rVV10": {"clean_wall_energy_mJ_per_m2": 292, "single_domain": {"lattice_Å": {"a": 3.104, "c": 4.973}, "change_of_polarisation_as_the_wall_passes_by_Berry_phases_µC_per_cm2": 269.7}, "deep_in_A": {"B in place of Al": {"distances_to_the_nearest_counter_ions_Å": [1.62, 1.66, 1.68, 1.71, 3.14], "Bader_charge": 2.19}, "Sc in place of Al": {"distances_to_the_nearest_counter_ions_Å": [2.03, 2.05, 2.07, 2.08, 2.92], "Bader_charge": 1.88}, "from_the_first_part_to_the_second_Å": [-0.09, 0.63, -3.02], "furthest_move_of_a_host_atom": "N, by 0.35 Å"}, "deep_in_B": {"B in place of Al": {"distances_to_the_nearest_counter_ions_Å": [1.62, 1.66, 1.68, 1.71, 3.14], "Bader_charge": 2.19}, "Sc in place of Al": {"distances_to_the_nearest_counter_ions_Å": [2.03, 2.05, 2.07, 2.08, 2.92], "Bader_charge": 1.88}, "from_the_first_part_to_the_second_Å": [0.09, 0.63, -3.02], "furthest_move_of_a_host_atom": "N, by 0.35 Å"}, "at_the_lowest_of_the_wall's_places": {"B in place of Al": {"distances_to_the_nearest_counter_ions_Å": [1.61, 1.66, 1.66, 1.67, 3.18], "Bader_charge": 2.21}, "Sc in place of Al": {"distances_to_the_nearest_counter_ions_Å": [2.03, 2.05, 2.07, 2.09, 2.91], "Bader_charge": 1.89}, "from_the_first_part_to_the_second_Å": [0.13, 0.58, -2.99], "furthest_move_of_a_host_atom": "N, by 0.38 Å"}}, "from_the_last_filled_level_to_the_first_empty_one_on_the_k-mesh_deep_in_A_deep_in_B_and_at_the_lowest_place_eV": {"r²SCAN+rVV10": [5.13, 5.13, 5.08], "HSE06": [6.1, 6.09, 6.06], "with_the_walls_and_no_defect": {"r²SCAN+rVV10": 5.59, "HSE06": 6.35}}, "structure_in_r²SCAN+rVV10": {"about": "The atoms within 3.9 Å of the first-named part of the defect at the lowest of the wall's places, in Å from it.", "atoms": ["B 0.000 0.000 0.000", "N 0.618 -0.627 -1.350", "N 0.555 1.544 0.275", "N 0.190 -1.046 1.281", "N -1.665 0.052 -0.078", "Al -1.704 -1.151 1.360", "Al -2.348 1.750 0.293", "Al -2.420 -0.573 -1.695", "Al 2.496 1.696 0.289", "Al 2.510 -0.605 -1.598", "Al 0.045 -2.349 -1.943", "Sc 0.130 0.575 -2.994", "Al 0.042 2.904 -0.992", "Al 0.741 -2.840 1.042", "Al 0.754 -0.530 3.009", "Al 0.685 2.346 2.040", "N 3.184 0.031 -0.010", "N -1.841 -2.329 -2.043", "N 0.151 1.201 3.406", "N -1.837 2.947 -1.045", "N -1.938 0.605 -3.074", "N 0.631 -3.573 -0.667", "Al 3.245 -1.182 1.402", "N 0.684 2.503 -2.699", "N -2.305 -2.888 1.040", "N -2.319 -0.551 3.038", "N -2.286 2.385 2.066"]}, "run_times": ["r²SCAN+rVV10 relaxation of the unit cell in our DFT code, with starts or steps proposed by the learned potential PET-MAD, and its Berry phases (4 atoms): 26 s on 8 vCPUs (AMD EPYC).", "r²SCAN+rVV10 relaxations and elastic bands of a clean wall in our DFT code, with starts or steps proposed by the learned potential PET-MAD (108 atoms): 710 s on 8 vCPUs (AMD EPYC).", "r²SCAN+rVV10 single points in our DFT code, with a search for lower electronic states, 2 runs (108 to 216 atoms): 142 to 404 s each on 8 vCPUs (AMD EPYC).", "r²SCAN+rVV10 relaxations and elastic bands of the clean wall in the defect's cell, in our DFT code, with starts or steps proposed by the learned potential PET-MAD (216 atoms): 2,170 s on 16 vCPUs (AMD EPYC).", "r²SCAN+rVV10 relaxations of the defect with the wall at one place, in our DFT code, with starts or steps proposed by the learned potential PET-MAD, 10 runs (216 atoms): 177 to 267 s each on 16 vCPUs (AMD EPYC, Intel Xeon).", "r²SCAN+rVV10 relaxations in our DFT code, where the defect's forms at the wall's places differed, from each other's (216 atoms): 69 s on 16 vCPUs (AMD EPYC).", "r²SCAN+rVV10 elastic bands of one step of the wall, in our DFT code, with starts or steps proposed by the learned potential PET-MAD, 7 runs (216 atoms): 757 to 1,658 s each on 16 vCPUs (AMD EPYC).", "r²SCAN relaxation of the unit cell in our DFT code, with starts or steps proposed by the learned potential PET-MAD, and its Berry phases (4 atoms): 22 s on 8 vCPUs (AMD EPYC).", "r²SCAN single points in our DFT code, with a search for lower electronic states (216 atoms): 356 s on 8 vCPUs (AMD EPYC).", "PBEsol relaxation of the unit cell in our DFT code, with starts or steps proposed by the learned potential PET-MAD, and its Berry phases (4 atoms): 20 s on 8 vCPUs (AMD EPYC).", "PBEsol single points in our DFT code, with a search for lower electronic states (216 atoms): 223 s on 8 vCPUs (AMD EPYC).", "LDA relaxation of the unit cell in our DFT code, with starts or steps proposed by the learned potential PET-MAD, and its Berry phases (4 atoms): 17 s on 8 vCPUs (AMD EPYC).", "LDA single points in our DFT code, with a search for lower electronic states (216 atoms): 212 s on 8 vCPUs (AMD EPYC).", "HSE06 relaxation of the unit cell in our DFT code, with starts or steps proposed by the learned potential PET-MAD (4 atoms): 19 s on 8 vCPUs (AMD EPYC).", "HSE06 single points in our DFT code, with a search for lower electronic states, 2 runs (216 atoms): 95 to 199 s each on one H200.", "r²SCAN+rVV10 single points in our DFT code, with a search for lower electronic states (216 atoms): 1,149 s on 16 vCPUs (AMD EPYC).", "r²SCAN single points in our DFT code, with a search for lower electronic states (216 atoms): 1,413 s on 16 vCPUs (AMD EPYC).", "PBEsol single points in our DFT code, with a search for lower electronic states (216 atoms): 320 s on 16 vCPUs (AMD EPYC).", "LDA single points in our DFT code, with a search for lower electronic states (216 atoms): 389 s on 16 vCPUs (AMD EPYC)."]}